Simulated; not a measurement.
{"series": "H₂O splitting across the bonds of borophosphosilicate glass with three B and two P to 14 Si", "what_changes": "the bond", "about": "These values are gathered from the members' own records, and the series may have further members that aren't given here. A pair of members is compared in the methods that have both. The methods disagree on it if two put it in opposite orders, each by more than any stated margin, and it's otherwise too close to tell if one is within that margin. Signs are counted likewise. A percentage is null where the mean size is within the margin. Agreement between methods doesn't show that they're right.", "quantities": [{"quantity": "the lowest top over the free gas, in eV", "methods_and_checks": ["Plane-wave PAW DFT in VASP 6.6.1, at Γ, in periodic amorphous cells with no surface, which a learned potential quenched or annealed and DFT relaxed. The learned potential PET-MAD searched the bonds, and r²SCAN+rVV10 repeated a few. The other methods are single points at its structures. A molecule H–Y splits across a bond M–X, to give M–Y and X–H. It reacts, with no second one to help it, and energies have no zero-point term. A top is a path's highest saddle, and its barrier counts from the lowest minimum found before it, inside the film. A lowest value is among the few bonds that DFT repeated, and a typical one is a mean over about three near the potential's median. Energies over the free gas include the strain of making room in a cell of fixed volume, which a surface would spare, and which can outweigh the bonds' own energies in a dense film or for a large molecule. At a metal, Y usually ends among several cations, of which M is only one and needn't be the nearest, so a film's different bonds can give much the same products. In a silicate X may have no second Si, so that the reaction there cuts no bridge between two Si. These reactions missed our thin check against measurements: the lowest energies of reaction were about 1.1 eV (530%) too low, the measured ones lay between our lowest and typical ones, and one of three orders was wrong. In small molecules all four functionals put such tops about 0.2 eV (15%) under CCSD(T)'s, so their agreement doesn't bound the error. A typical value is also unsure by about 0.2 eV (11 to 27%), from the choice of bonds. In films with a metal, a harder search moved values by up to 0.4 eV (about half their size), and a large molecule's typical ones by far more."], "members": [{"member": "B–O", "r²SCAN+rVV10": 0.24, "r²SCAN": 0.46, "rev-vdW-DF2": 0.32, "PBE0-D3(BJ)": 0.34}, {"member": "P=O", "note": "M and X stay bonded.", "r²SCAN+rVV10": 0.24, "r²SCAN": 0.48, "rev-vdW-DF2": 0.43, "PBE0-D3(BJ)": 0.34}, {"member": "P–O", "note": "The path's stretches weren't all joined by saddles' own descents, so it may have a further hump.", "r²SCAN+rVV10": 0.58, "r²SCAN": 0.82, "rev-vdW-DF2": 0.64, "PBE0-D3(BJ)": 0.75}, {"member": "Si–O", "note": "Of the 7 bonds studied, the molecule splits at another bond first at 1.", "r²SCAN+rVV10": 0.32, "r²SCAN": 0.52, "rev-vdW-DF2": 0.29, "PBE0-D3(BJ)": 0.42}], "agreement": {"margin": 0.1, "all methods": {"on_each_member's_sign": {"agree": 4, "disagree": 0}, "on_each_pair's_order": {"agree": 3, "disagree": 0, "too_close_to_tell": 3}}, "r²SCAN against r²SCAN+rVV10": {"on_each_member's_sign": {"agree": 4, "disagree": 0}, "on_each_pair's_order": {"agree": 3, "disagree": 0, "too_close_to_tell": 3}, "mean_difference": 0.225, "mean_absolute_difference_as_percent_of_the_mean_size": 65.2, "mean_absolute_difference_in_changes_between_members_as_percent_of_their_mean_size": 12.7}, "rev-vdW-DF2 against r²SCAN+rVV10": {"on_each_member's_sign": {"agree": 4, "disagree": 0}, "on_each_pair's_order": {"agree": 3, "disagree": 0, "too_close_to_tell": 3}, "mean_difference": 0.075, "mean_absolute_difference_as_percent_of_the_mean_size": 26.1, "mean_absolute_difference_in_changes_between_members_as_percent_of_their_mean_size": 61.8}, "PBE0-D3(BJ) against r²SCAN+rVV10": {"on_each_member's_sign": {"agree": 4, "disagree": 0}, "on_each_pair's_order": {"agree": 3, "disagree": 0, "too_close_to_tell": 3}, "mean_difference": 0.118, "mean_absolute_difference_as_percent_of_the_mean_size": 34.1, "mean_absolute_difference_in_changes_between_members_as_percent_of_their_mean_size": 19.1}}}, {"quantity": "the barrier at the bond with the lowest top, in eV", "methods_and_checks": ["Plane-wave PAW DFT in VASP 6.6.1, at Γ, in periodic amorphous cells with no surface, which a learned potential quenched or annealed and DFT relaxed. The learned potential PET-MAD searched the bonds, and r²SCAN+rVV10 repeated a few. The other methods are single points at its structures. A molecule H–Y splits across a bond M–X, to give M–Y and X–H. It reacts, with no second one to help it, and energies have no zero-point term. A top is a path's highest saddle, and its barrier counts from the lowest minimum found before it, inside the film. A lowest value is among the few bonds that DFT repeated, and a typical one is a mean over about three near the potential's median. Energies over the free gas include the strain of making room in a cell of fixed volume, which a surface would spare, and which can outweigh the bonds' own energies in a dense film or for a large molecule. At a metal, Y usually ends among several cations, of which M is only one and needn't be the nearest, so a film's different bonds can give much the same products. In a silicate X may have no second Si, so that the reaction there cuts no bridge between two Si. These reactions missed our thin check against measurements: the lowest energies of reaction were about 1.1 eV (530%) too low, the measured ones lay between our lowest and typical ones, and one of three orders was wrong. In small molecules all four functionals put such tops about 0.2 eV (15%) under CCSD(T)'s, so their agreement doesn't bound the error. A typical value is also unsure by about 0.2 eV (11 to 27%), from the choice of bonds. In films with a metal, a harder search moved values by up to 0.4 eV (about half their size), and a large molecule's typical ones by far more."], "members": [{"member": "B–O", "r²SCAN+rVV10": 0.96, "r²SCAN": 0.96, "rev-vdW-DF2": 0.91, "PBE0-D3(BJ)": 0.99}, {"member": "P=O", "note": "M and X stay bonded.", "r²SCAN+rVV10": 0.97, "r²SCAN": 1.0, "rev-vdW-DF2": 0.97, "PBE0-D3(BJ)": 1.04}, {"member": "P–O", "note": "The path's stretches weren't all joined by saddles' own descents, so it may have a further hump.", "r²SCAN+rVV10": 1.56, "r²SCAN": 1.6, "rev-vdW-DF2": 1.59, "PBE0-D3(BJ)": 1.66}, {"member": "Si–O", "note": "Of the 7 bonds studied, the molecule splits at another bond first at 1.", "r²SCAN+rVV10": 1.3, "r²SCAN": 1.3, "rev-vdW-DF2": 1.24, "PBE0-D3(BJ)": 1.33}], "agreement": {"margin": 0.1, "all methods": {"on_each_member's_sign": {"agree": 4, "disagree": 0}, "on_each_pair's_order": {"agree": 5, "disagree": 0, "too_close_to_tell": 1}}, "r²SCAN against r²SCAN+rVV10": {"on_each_member's_sign": {"agree": 4, "disagree": 0}, "on_each_pair's_order": {"agree": 5, "disagree": 0, "too_close_to_tell": 1}, "mean_difference": 0.0175, "mean_absolute_difference_as_percent_of_the_mean_size": 1.5, "mean_absolute_difference_in_changes_between_members_as_percent_of_their_mean_size": 7.0}, "rev-vdW-DF2 against r²SCAN+rVV10": {"on_each_member's_sign": {"agree": 4, "disagree": 0}, "on_each_pair's_order": {"agree": 5, "disagree": 0, "too_close_to_tell": 1}, "mean_difference": -0.02, "mean_absolute_difference_as_percent_of_the_mean_size": 2.9, "mean_absolute_difference_in_changes_between_members_as_percent_of_their_mean_size": 15.0}, "PBE0-D3(BJ) against r²SCAN+rVV10": {"on_each_member's_sign": {"agree": 4, "disagree": 0}, "on_each_pair's_order": {"agree": 5, "disagree": 0, "too_close_to_tell": 1}, "mean_difference": 0.0575, "mean_absolute_difference_as_percent_of_the_mean_size": 4.8, "mean_absolute_difference_in_changes_between_members_as_percent_of_their_mean_size": 11.7}}}, {"quantity": "the lowest energy of reaction, in eV", "methods_and_checks": ["Plane-wave PAW DFT in VASP 6.6.1, at Γ, in periodic amorphous cells with no surface, which a learned potential quenched or annealed and DFT relaxed. The learned potential PET-MAD searched the bonds, and r²SCAN+rVV10 repeated a few. The other methods are single points at its structures. A molecule H–Y splits across a bond M–X, to give M–Y and X–H. It reacts, with no second one to help it, and energies have no zero-point term. A top is a path's highest saddle, and its barrier counts from the lowest minimum found before it, inside the film. A lowest value is among the few bonds that DFT repeated, and a typical one is a mean over about three near the potential's median. Energies over the free gas include the strain of making room in a cell of fixed volume, which a surface would spare, and which can outweigh the bonds' own energies in a dense film or for a large molecule. At a metal, Y usually ends among several cations, of which M is only one and needn't be the nearest, so a film's different bonds can give much the same products. In a silicate X may have no second Si, so that the reaction there cuts no bridge between two Si. These reactions missed our thin check against measurements: the lowest energies of reaction were about 1.1 eV (530%) too low, the measured ones lay between our lowest and typical ones, and one of three orders was wrong. In small molecules all four functionals put such tops about 0.2 eV (15%) under CCSD(T)'s, so their agreement doesn't bound the error. A typical value is also unsure by about 0.2 eV (11 to 27%), from the choice of bonds. In films with a metal, a harder search moved values by up to 0.4 eV (about half their size), and a large molecule's typical ones by far more."], "members": [{"member": "B–O", "r²SCAN+rVV10": -0.92, "r²SCAN": -0.73, "rev-vdW-DF2": -0.8, "PBE0-D3(BJ)": -0.85}, {"member": "P=O", "note": "It leaves out lower products in which X has left M. M and X stay bonded.", "r²SCAN": 0.1, "rev-vdW-DF2": 0.05, "PBE0-D3(BJ)": -0.01}, {"member": "P–O", "r²SCAN+rVV10": -0.81, "r²SCAN": -0.61, "rev-vdW-DF2": -0.66, "PBE0-D3(BJ)": -0.7}, {"member": "Si–O", "r²SCAN+rVV10": -0.7, "r²SCAN": -0.54, "rev-vdW-DF2": -0.47, "PBE0-D3(BJ)": -0.68}]}, {"quantity": "a typical top over the free gas, in eV", "methods_and_checks": ["Plane-wave PAW DFT in VASP 6.6.1, at Γ, in periodic amorphous cells with no surface, which a learned potential quenched or annealed and DFT relaxed. The learned potential PET-MAD searched the bonds, and r²SCAN+rVV10 repeated a few. The other methods are single points at its structures. A molecule H–Y splits across a bond M–X, to give M–Y and X–H. It reacts, with no second one to help it, and energies have no zero-point term. A top is a path's highest saddle, and its barrier counts from the lowest minimum found before it, inside the film. A lowest value is among the few bonds that DFT repeated, and a typical one is a mean over about three near the potential's median. Energies over the free gas include the strain of making room in a cell of fixed volume, which a surface would spare, and which can outweigh the bonds' own energies in a dense film or for a large molecule. At a metal, Y usually ends among several cations, of which M is only one and needn't be the nearest, so a film's different bonds can give much the same products. In a silicate X may have no second Si, so that the reaction there cuts no bridge between two Si. These reactions missed our thin check against measurements: the lowest energies of reaction were about 1.1 eV (530%) too low, the measured ones lay between our lowest and typical ones, and one of three orders was wrong. In small molecules all four functionals put such tops about 0.2 eV (15%) under CCSD(T)'s, so their agreement doesn't bound the error. A typical value is also unsure by about 0.2 eV (11 to 27%), from the choice of bonds. In films with a metal, a harder search moved values by up to 0.4 eV (about half their size), and a large molecule's typical ones by far more."], "members": [{"member": "B–O", "note": "It's over 3 bonds.", "r²SCAN+rVV10": 0.77, "r²SCAN": 0.97, "rev-vdW-DF2": 0.81, "PBE0-D3(BJ)": 0.88}, {"member": "P=O", "note": "It's over 3 bonds. M and X stay bonded at 3 of them. A doubt at one of them: The path's own end is only 0.03 eV under its top, so the way on to the products' lowest form may pass higher. A doubt at one of them: The path's stretches weren't all joined by saddles' own descents, so it may have a further hump.", "r²SCAN+rVV10": 0.69, "r²SCAN": 0.89, "rev-vdW-DF2": 0.72, "PBE0-D3(BJ)": 0.8}, {"member": "P–O", "note": "It's over 3 bonds. A doubt at one of them: The path's stretches weren't all joined by saddles' own descents, so it may have a further hump. A doubt at one of them: The path's stretches weren't all joined by saddles' own descents, so it may have a further hump. A doubt at one of them: The path's stretches weren't all joined by saddles' own descents, so it may have a further hump.", "r²SCAN+rVV10": 0.93, "r²SCAN": 1.15, "rev-vdW-DF2": 0.98, "PBE0-D3(BJ)": 1.1}, {"member": "Si–O", "note": "It's over 3 bonds. A doubt at one of them: The path's stretches weren't all joined by saddles' own descents, so it may have a further hump.", "r²SCAN+rVV10": 1.24, "r²SCAN": 1.45, "rev-vdW-DF2": 1.26, "PBE0-D3(BJ)": 1.38}], "agreement": {"margin": 0.1, "all methods": {"on_each_member's_sign": {"agree": 4, "disagree": 0}, "on_each_pair's_order": {"agree": 5, "disagree": 0, "too_close_to_tell": 1}}, "r²SCAN against r²SCAN+rVV10": {"on_each_member's_sign": {"agree": 4, "disagree": 0}, "on_each_pair's_order": {"agree": 5, "disagree": 0, "too_close_to_tell": 1}, "mean_difference": 0.207, "mean_absolute_difference_as_percent_of_the_mean_size": 22.9, "mean_absolute_difference_in_changes_between_members_as_percent_of_their_mean_size": 3.9}, "rev-vdW-DF2 against r²SCAN+rVV10": {"on_each_member's_sign": {"agree": 4, "disagree": 0}, "on_each_pair's_order": {"agree": 5, "disagree": 0, "too_close_to_tell": 1}, "mean_difference": 0.035, "mean_absolute_difference_as_percent_of_the_mean_size": 3.9, "mean_absolute_difference_in_changes_between_members_as_percent_of_their_mean_size": 5.5}, "PBE0-D3(BJ) against r²SCAN+rVV10": {"on_each_member's_sign": {"agree": 4, "disagree": 0}, "on_each_pair's_order": {"agree": 5, "disagree": 0, "too_close_to_tell": 1}, "mean_difference": 0.133, "mean_absolute_difference_as_percent_of_the_mean_size": 14.6, "mean_absolute_difference_in_changes_between_members_as_percent_of_their_mean_size": 11.6}}}, {"quantity": "a typical barrier, in eV", "methods_and_checks": ["Plane-wave PAW DFT in VASP 6.6.1, at Γ, in periodic amorphous cells with no surface, which a learned potential quenched or annealed and DFT relaxed. The learned potential PET-MAD searched the bonds, and r²SCAN+rVV10 repeated a few. The other methods are single points at its structures. A molecule H–Y splits across a bond M–X, to give M–Y and X–H. It reacts, with no second one to help it, and energies have no zero-point term. A top is a path's highest saddle, and its barrier counts from the lowest minimum found before it, inside the film. A lowest value is among the few bonds that DFT repeated, and a typical one is a mean over about three near the potential's median. Energies over the free gas include the strain of making room in a cell of fixed volume, which a surface would spare, and which can outweigh the bonds' own energies in a dense film or for a large molecule. At a metal, Y usually ends among several cations, of which M is only one and needn't be the nearest, so a film's different bonds can give much the same products. In a silicate X may have no second Si, so that the reaction there cuts no bridge between two Si. These reactions missed our thin check against measurements: the lowest energies of reaction were about 1.1 eV (530%) too low, the measured ones lay between our lowest and typical ones, and one of three orders was wrong. In small molecules all four functionals put such tops about 0.2 eV (15%) under CCSD(T)'s, so their agreement doesn't bound the error. A typical value is also unsure by about 0.2 eV (11 to 27%), from the choice of bonds. In films with a metal, a harder search moved values by up to 0.4 eV (about half their size), and a large molecule's typical ones by far more."], "members": [{"member": "B–O", "note": "It's over 3 bonds.", "r²SCAN+rVV10": 1.33, "r²SCAN": 1.33, "rev-vdW-DF2": 1.27, "PBE0-D3(BJ)": 1.32}, {"member": "P=O", "note": "It's over 3 bonds. M and X stay bonded at 3 of them. A doubt at one of them: The path's own end is only 0.03 eV under its top, so the way on to the products' lowest form may pass higher. A doubt at one of them: The path's stretches weren't all joined by saddles' own descents, so it may have a further hump.", "r²SCAN+rVV10": 1.09, "r²SCAN": 1.11, "rev-vdW-DF2": 1.01, "PBE0-D3(BJ)": 1.13}, {"member": "P–O", "note": "It's over 3 bonds. A doubt at one of them: The path's stretches weren't all joined by saddles' own descents, so it may have a further hump. A doubt at one of them: The path's stretches weren't all joined by saddles' own descents, so it may have a further hump. A doubt at one of them: The path's stretches weren't all joined by saddles' own descents, so it may have a further hump.", "r²SCAN+rVV10": 1.7, "r²SCAN": 1.72, "rev-vdW-DF2": 1.67, "PBE0-D3(BJ)": 1.79}, {"member": "Si–O", "note": "It's over 3 bonds. A doubt at one of them: The path's stretches weren't all joined by saddles' own descents, so it may have a further hump.", "r²SCAN+rVV10": 1.8, "r²SCAN": 1.81, "rev-vdW-DF2": 1.71, "PBE0-D3(BJ)": 1.85}], "agreement": {"margin": 0.1, "all methods": {"on_each_member's_sign": {"agree": 4, "disagree": 0}, "on_each_pair's_order": {"agree": 5, "disagree": 0, "too_close_to_tell": 1}}, "r²SCAN against r²SCAN+rVV10": {"on_each_member's_sign": {"agree": 4, "disagree": 0}, "on_each_pair's_order": {"agree": 5, "disagree": 0, "too_close_to_tell": 1}, "mean_difference": 0.0125, "mean_absolute_difference_as_percent_of_the_mean_size": 0.8, "mean_absolute_difference_in_changes_between_members_as_percent_of_their_mean_size": 2.8}, "rev-vdW-DF2 against r²SCAN+rVV10": {"on_each_member's_sign": {"agree": 4, "disagree": 0}, "on_each_pair's_order": {"agree": 5, "disagree": 0, "too_close_to_tell": 1}, "mean_difference": -0.065, "mean_absolute_difference_as_percent_of_the_mean_size": 4.4, "mean_absolute_difference_in_changes_between_members_as_percent_of_their_mean_size": 8.0}, "PBE0-D3(BJ) against r²SCAN+rVV10": {"on_each_member's_sign": {"agree": 4, "disagree": 0}, "on_each_pair's_order": {"agree": 5, "disagree": 0, "too_close_to_tell": 1}, "mean_difference": 0.0425, "mean_absolute_difference_as_percent_of_the_mean_size": 3.2, "mean_absolute_difference_in_changes_between_members_as_percent_of_their_mean_size": 12.4}}}, {"quantity": "a typical energy of reaction, in eV", "methods_and_checks": ["Plane-wave PAW DFT in VASP 6.6.1, at Γ, in periodic amorphous cells with no surface, which a learned potential quenched or annealed and DFT relaxed. The learned potential PET-MAD searched the bonds, and r²SCAN+rVV10 repeated a few. The other methods are single points at its structures. A molecule H–Y splits across a bond M–X, to give M–Y and X–H. It reacts, with no second one to help it, and energies have no zero-point term. A top is a path's highest saddle, and its barrier counts from the lowest minimum found before it, inside the film. A lowest value is among the few bonds that DFT repeated, and a typical one is a mean over about three near the potential's median. Energies over the free gas include the strain of making room in a cell of fixed volume, which a surface would spare, and which can outweigh the bonds' own energies in a dense film or for a large molecule. At a metal, Y usually ends among several cations, of which M is only one and needn't be the nearest, so a film's different bonds can give much the same products. In a silicate X may have no second Si, so that the reaction there cuts no bridge between two Si. These reactions missed our thin check against measurements: the lowest energies of reaction were about 1.1 eV (530%) too low, the measured ones lay between our lowest and typical ones, and one of three orders was wrong. In small molecules all four functionals put such tops about 0.2 eV (15%) under CCSD(T)'s, so their agreement doesn't bound the error. A typical value is also unsure by about 0.2 eV (11 to 27%), from the choice of bonds. In films with a metal, a harder search moved values by up to 0.4 eV (about half their size), and a large molecule's typical ones by far more."], "members": [{"member": "B–O", "note": "It's over 3 bonds.", "r²SCAN+rVV10": -0.31, "r²SCAN": -0.1, "rev-vdW-DF2": -0.18, "PBE0-D3(BJ)": -0.17}, {"member": "P=O", "note": "It's over 3 bonds. M and X stay bonded at 3 of them.", "r²SCAN+rVV10": -0.02, "r²SCAN": 0.19, "rev-vdW-DF2": 0.07, "PBE0-D3(BJ)": 0.08}, {"member": "P–O", "note": "It's over 3 bonds.", "r²SCAN+rVV10": -0.49, "r²SCAN": -0.29, "rev-vdW-DF2": -0.36, "PBE0-D3(BJ)": -0.4}, {"member": "Si–O", "note": "It's over 3 bonds.", "r²SCAN+rVV10": 0.23, "r²SCAN": 0.45, "rev-vdW-DF2": 0.24, "PBE0-D3(BJ)": 0.37}], "agreement": {"margin": 0.1, "all methods": {"on_each_member's_sign": {"agree": 2, "disagree": 0, "too_close_to_tell": 2}, "on_each_pair's_order": {"agree": 6, "disagree": 0}}, "r²SCAN against r²SCAN+rVV10": {"on_each_member's_sign": {"agree": 2, "disagree": 0, "too_close_to_tell": 2}, "on_each_pair's_order": {"agree": 6, "disagree": 0}, "mean_difference": 0.21, "mean_absolute_difference_as_percent_of_the_mean_size": 80.0, "mean_absolute_difference_in_changes_between_members_as_percent_of_their_mean_size": 2.4}, "rev-vdW-DF2 against r²SCAN+rVV10": {"on_each_member's_sign": {"agree": 3, "disagree": 0, "too_close_to_tell": 1}, "on_each_pair's_order": {"agree": 6, "disagree": 0}, "mean_difference": 0.09, "mean_absolute_difference_as_percent_of_the_mean_size": 34.3, "mean_absolute_difference_in_changes_between_members_as_percent_of_their_mean_size": 16.3}, "PBE0-D3(BJ) against r²SCAN+rVV10": {"on_each_member's_sign": {"agree": 3, "disagree": 0, "too_close_to_tell": 1}, "on_each_pair's_order": {"agree": 6, "disagree": 0}, "mean_difference": 0.117, "mean_absolute_difference_as_percent_of_the_mean_size": 44.8, "mean_absolute_difference_in_changes_between_members_as_percent_of_their_mean_size": 7.8}}}]}